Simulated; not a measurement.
{"formula": "Pd2Si", "space_group": "P-62m", "property": "core-level shift in X-ray photoemission", "of": {"line": "Pd 3d", "reference": "palladium, in space group 225"}, "method": {"name": "r²SCAN without spin–orbit coupling, with a core electron lifted to the Fermi level on one atom in a supercell of 81 atoms, and the valence electrons relaxed (ΔSCF). Our own script subtracts the reference crystal's result", "program": "VASP 6.6.1", "known_error": "In our tests on 43 lines of metals it missed the measured shifts by 0.3 eV on average, and Pd's and Pt's in intermetallics were about 0.6 too high."}, "notes": ["The sites of Pd are numbered as the structure lists them, and a value without a site is the mean over its atoms.", "A positive shift is a higher binding energy than the reference's. The initial-state part is from the level's depth in the ground state, and the screening part is positive where the hole is screened less well than in the reference. Satellites, vibrations and surfaces are left out.", "The level's depth is from the crystal's own cell, and the screening part from two runs of the supercell with the same settings, with the hole and without. There the hole's atom is a species of its own, and the others may have softer PAW files.", "The reference was calculated at its measured structure."], "structure": {"cell": {"a": 6.463, "c": 3.51}, "sites": [["Pd", "3f", 0.3937, 0, 0], ["Pd", "3g", 0.7355, 0, 0.5], ["Si", "1a", 0, 0, 0], ["Si", "2d", "1/3", "2/3", 0.5]], "relaxed_in": "r²SCAN", "starting_structure": "a measured one from the Crystallography Open Database"}, "values": {"binding_energy_from_the_fermi_level_eV": 336.77, "binding_energy_shift_eV": 1.69, "initial_state_part_eV": 0.96, "screening_part_eV": 0.73, "binding_energy_from_the_fermi_level_by_site_eV": {"Pd1": 336.48, "Pd2": 337.07}, "binding_energy_shift_by_site_eV": {"Pd1": 1.4, "Pd2": 1.99}, "initial_state_part_by_site_eV": {"Pd1": 0.7, "Pd2": 1.22}, "screening_part_by_site_eV": {"Pd1": 0.7, "Pd2": 0.77}, "counted_from": "the Fermi level", "reference_counted_from": "the Fermi level"}, "ground_state": {"method": "r²SCAN", "program": "our DFT code", "energy_above_hull_meV_per_atom": 0, "magnetic_order": "none"}, "run_times": {"this_property": ["VASP, r²SCAN ground state with its core levels, 2 runs: 15 s (1 atom, 24×24×24 k-mesh) and 75 s (9 atoms, 896 k-points) on 16 vCPUs (AMD EPYC).", "VASP, r²SCAN ΔSCF core-level binding energy from a ground state and a core-hole run, 3 runs: from 4.9 min (27 atoms, 4×4×4 k-mesh) to 30 min (81 atoms, 3×3×3 k-mesh) on 16 vCPUs (AMD EPYC), summing to 55 min.", "Together these used 15 vCPU-hours.", "Its runs, timed or not, include those on its reference."]}}